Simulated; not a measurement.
{"formula": "CsOs2O6", "space_group": "Fd-3m", "property": "relaxed structure and ground state", "method": {"name": "r²SCAN+D3", "program": "dft", "in_general": "The crystal is relaxed with density functional theory in a plane-wave PAW code, using r²SCAN+D3, with spin. That is r²SCAN, a meta-GGA functional, with the D3(BJ) correction for dispersion forces. DFT starts from a learned potential's guess (PET-MAD or PET-OMat) where that lies near the starting structure, and from the starting structure too where the guess goes far. A few collinear magnetic orders are tried wherever a moment survives, and the relaxation keeps the starting symmetry unless such an order lowers it. All this is at 0 K, for perfectly ordered crystals, without zero-point energy, spin–orbit coupling or a Hubbard U. D3 adds an attraction between pairs of atoms, whose strength goes by their elements and their numbers of neighbours. It is used with Becke–Johnson damping and without its three-body term. D4 has one, but its pair terms differ too, since they depend on charges and have other fitted numbers. In the binding between layers, chains or molecules, that difference outweighed the triples in about half of 38 crystals that we compared. For some elements the pairs' strength can change abruptly with the number of neighbours, which put steps of up to 75 meV per atom in the energies of their measured crystals as we scaled the cells. Such steps turned up with Cr, Mn, Fe, Co, Ni, Ge, Mo, Tc, Ru, Pd, In, Sn, W, Re, Tl and Pb, though seldom with some of them.", "caveats": ["The ground state's runs didn't search the filling of the open d or f shell, so a state of lower energy, perhaps with a gap, may have been missed."]}, "caution": "Some of these results are doubtful; see the notes after them.", "structure": {"origin_choice": 2, "cell": {"a": 10.134}, "sites": [["Cs", "8a", 0.125, 0.125, 0.125], ["Os", "16d", 0.5, 0.5, 0.5], ["O", "48f", 0.4351, 0.125, 0.125]], "relaxed_in": "r²SCAN+D3", "starting_structure": "a calculated one from the Materials Project", "before_relaxation": {"space_group": "Fd-3m", "origin_choice": 2, "cell": {"a": 10.191}, "sites": [["Cs", "8a", 0.125, 0.125, 0.125], ["Os", "16d", 0.5, 0.5, 0.5], ["O", "48f", 0.436, 0.125, 0.125]]}}, "values": {"volume_Å3_per_atom": 14.46, "density_g_per_cm3": 7.78, "formation_energy_eV_per_atom": -1.368, "band_gap_eV": 0.0, "magnetic_order": "antiferromagnetic", "net_spin_moment_μB_per_formula_unit": 0.0, "largest_atomic_spin_moment_μB": 0.64}, "notes_on_the_results": {"notes": ["Relaxed CsOs₂O₆: space group Fd-3m, 18 atoms in the primitive cell, 14.46 Å³ per atom, 7.78 g/cm³", "Neighbours: Cs has 18 O (6 at 3.14 and 12 at 3.63 Å). Os has 6 O at 1.91 Å [OsO₆ octahedron]. O has 2 Os at 1.91 Å (140° apart) and 3 Cs (1 at 3.14 and 2 at 3.63 Å). The shortest Os–Os distance is 3.58 Å.", "Formation energy: −1.368 eV per atom, from bcc Cs (space group Im-3m), hcp Os (space group P6_3/mmc) and O₂ molecules.", "Magnetism: antiferromagnetic, with no net moment. Spins are opposed in 2/3 of the Os–Os pairs at 3.58 Å. The spins form (210) layers 1.1 Å apart, two up and two down. The moments within atomic spheres, whose radii are about 0.4 of each atom's shortest bond and so grow with it, are Os ±0.64; O ±0.05 and 0.00 μB.", "This is the lowest state found from seven collinear starts. On the structure relaxed from parallel spins, rougher runs with fewer k-points give the states these energies in meV per Os, by the share of Os–Os pairs that are opposed: this order (2/3 at 3.58 Å and 1/3 at 6.20 Å), −19.5; 2/3 at 3.58 Å and 2/3 at 6.20 Å (0.8 μB on Os), −11.0; no moments, 0; 1/3 at 3.58 Å and 2/3 at 6.20 Å, +5.4. With each relaxed and with the full k-points, this state lies 52 meV per Os below the state without moments. The list leaves out further states, from +11.1 up.", "This order shifts atoms by up to 0.07 Å, which is averaged out in the structure above.", "Band gap (r²SCAN+D3): none, as the valence and conduction bands overlap, by at least 0.18 eV. The density of states at the Fermi level, averaged over about 0.1 eV, is 0.26 per eV per atom."]}, "run_times": {"this_calculation": ["r²SCAN+D3 single point, 8 runs: from 13 s (18 atoms, 4×4×4 k-mesh, light settings) to 38 s (18 atoms, 4×4×4 k-mesh, spin-polarised, light settings) on 4 vCPUs (Intel Xeon), summing to 3.2 min.", "r²SCAN+D3 single point, 3 runs (36 atoms, spin-polarised): from 7 s (32 k-points, light settings) to 31 s (245 k-points) on 16 vCPUs (AMD EPYC), summing to 47 s.", "r²SCAN+D3 relaxation, 6 runs: from 5 s (18 atoms, 6×6×6 k-mesh, 4 steps) to 34 s (36 atoms, 72 k-points, spin-polarised, 7 steps) on 16 vCPUs, summing to 1.7 min.", "r²SCAN+D3 single point with band energies, 3 runs (36 atoms, 245 k-points, spin-polarised): from 47 s (bands at 23 k-points) to 74 s (bands at 66 k-points) on 16 vCPUs (AMD EPYC), summing to 2.9 min.", "s-dftd3, D3 dispersion energies at several volumes (18 atoms): 1 s on 4 vCPUs (AMD EPYC).", "Together these used 99 vCPU-minutes."]}}